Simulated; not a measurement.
{"formula": "MnGa4", "space_group": "Im-3m", "property": "relaxed structure and ground state", "method": {"name": "PBE+D3", "program": "dft", "in_general": "The crystal is relaxed with density functional theory in a plane-wave PAW code, using PBE+D3, with spin. That is PBE, a GGA functional, with the D3(BJ) correction for dispersion forces. DFT starts from a learned potential's guess (PET-MAD or PET-OMat) where that lies near the starting structure, and from the starting structure too where the guess goes far. A few collinear magnetic orders are tried wherever a moment survives, and the relaxation keeps the starting symmetry unless such an order lowers it. All this is at 0 K, for perfectly ordered crystals, without zero-point energy, spin–orbit coupling or a Hubbard U."}, "structure": {"cell": {"a": 5.54}, "sites": [["Mn", "2a", 0, 0, 0], ["Ga", "8c", 0.25, 0.25, 0.25]], "relaxed_in": "PBE+D3", "starting_structure": "a calculated one from the Materials Project", "before_relaxation": {"space_group": "Im-3m", "cell": {"a": 5.544}, "sites": [["Mn", "2a", 0, 0, 0], ["Ga", "8c", 0.25, 0.25, 0.25]]}}, "values": {"volume_Å3_per_atom": 17.0, "density_g_per_cm3": 6.52, "formation_energy_eV_per_atom": -0.189, "band_gap_eV": 0.0, "magnetic_order": "antiferromagnetic", "net_spin_moment_μB_per_formula_unit": 0.0, "largest_atomic_spin_moment_μB": 1.1}, "notes_on_the_results": {"notes": ["Relaxed MnGa₄: space group Im-3m, 5 atoms in the primitive cell, 17.00 Å³ per atom, 6.52 g/cm³", "Neighbours: Mn has 8 Ga at 2.40 Å [cube]. Ga has 2 Mn at 2.40 Å (180° apart) and 6 Ga at 2.77 Å.", "Formation energy: −0.189 eV per atom, from antiferromagnetic γ-Mn (space group I4/mmm, not its usual form) and α-Ga (space group Cmce).", "Magnetism: antiferromagnetic, with no net moment. Spins are opposed in all of the Mn–Mn pairs at 4.80 Å and in none at 5.54 Å. The spins form alternating (100) layers, 2.8 Å apart. The moments within atomic spheres, whose radii are about 0.4 of each atom's shortest bond and so grow with it, are Mn ±1.10 μB.", "This is the lowest state found from eight collinear starts. On the structure relaxed from parallel spins, rougher runs with fewer k-points give the states these energies in meV per Mn, by the share of Mn–Mn pairs that are opposed: this order (all at 4.80 Å), −44; parallel (0.7 μB on Mn), 0; half at 4.80 Å (0.5 μB on Mn), +38; no moments, +46. With the full k-points, and relaxed only where that promised a gain, this state lies 38 meV per Mn below parallel spins. Relaxing this order promised next to no gain, so its structure is the one to which the parallel start relaxed.", "Band gap (PBE+D3): none, so it is a metal. The density of states at the Fermi level, averaged over about 0.1 eV, is 0.29 per eV per atom."]}, "run_times": {"this_calculation": ["PBE+D3 single point, 12 runs: from 7 s (5 atoms, 8×8×8 k-mesh, light settings) to 24 s (20 atoms, 128 k-points, spin-polarised, light settings) on 4 vCPUs (Intel Xeon), summing to 2.4 min.", "PBE+D3 relaxation (5 atoms, 8×8×8 k-mesh, spin-polarised, 5 steps): 13 s on 4 vCPUs (Intel Xeon).", "PBE+D3 single point with band energies (10 atoms, 9×9×9 k-mesh, bands at 68 k-points, spin-polarised): 25 s on 4 vCPUs (Intel Xeon).", "s-dftd3, D3 dispersion energies at several volumes (5 atoms): 1 s on 4 vCPUs (AMD EPYC).", "Together these used 12 vCPU-minutes."]}}